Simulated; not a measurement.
{"formula": "HfNb(PO4)3", "space_group": "R3c", "property": "electronic permittivity and Born charges", "method": {"name": "HSE06 perturbation theory, with the ions held, on the structure from r²SCAN", "program": "dft", "known_error": "In our tests of HSE06 on 19 crystals without moments, the electronic permittivity was typically 2% from the measured one, and at worst 35% too low."}, "notes": ["The indices and the reflectance, at normal incidence, hold well below the gap and above the vibrations, and the polarisability is by Clausius and Mossotti's relation. A single permittivity is a mean over directions, and the single index and the reflectance follow from the mean electronic permittivity. The principal indices are listed lowest first, and the birefringence is their spread.", "Tensors have x along a and y in the plane of a and b, and a Born tensor is that of the atom at its site's listed position, with a row for each direction of the field. An element's sites are numbered in the structure's order.", "The structure's stability wasn't tested in HSE06.", "The values leave out spin–orbit coupling.", "The remaining notes are on the crystal's structure and ground state.", "In a wide-gap oxide of Ti, V, Nb, Ta, Mo or W, the gap in r²SCAN is typically 0 to 15% below the measured edge of absorption, by our tests."], "values": {"electronic_permittivity": 2.92, "refractive_index": 1.71, "principal_refractive_indices": [1.689, 1.718, 1.718], "birefringence": 0.029, "reflectance_below_the_gap": 0.068, "electronic_polarisability_Å3_per_formula_unit": 23.3, "electronic_permittivity_tensor": [[2.95, 0, 0], [0, 2.95, 0], [0, 0, 2.85]], "born_charges_e": [{"site": "Hf", "mean": 5.56, "tensor": [[5.69, 0.21, 0], [-0.21, 5.69, 0], [0, 0, 5.29]]}, {"site": "Nb", "mean": 7.02, "tensor": [[7.03, -0.22, 0], [0.22, 7.03, 0], [0, 0, 6.99]]}, {"site": "P", "mean": 4.64, "tensor": [[4.27, 0.14, -0.22], [0.08, 5.27, 0.8], [-0.85, 1.15, 4.38]]}, {"site": "O1", "mean": -1.99, "tensor": [[-1.62, 0.7, 0.66], [0.6, -2.02, -1.0], [0.43, -0.97, -2.35]]}, {"site": "O2", "mean": -2.43, "tensor": [[-1.4, 1.02, 0.52], [1.11, -4.06, -1.49], [0.71, -1.72, -1.85]]}, {"site": "O3", "mean": -2.15, "tensor": [[-1.56, -0.89, -0.48], [-0.87, -3.33, -0.87], [-0.67, -1.11, -1.56]]}, {"site": "O4", "mean": -2.25, "tensor": [[-1.41, -0.71, -0.73], [-0.8, -2.64, -1.71], [-0.7, -1.55, -2.71]]}]}, "structure": {"cell": {"a": 8.781, "c": 22.522}, "sites": [["Hf", "6a", 0, 0, -0.0016], ["Nb", "6a", 0, 0, 0.2155], ["P", "18b", 0.0564, 0.3813, 0.2745], ["O", "18b", 0.0231, 0.1967, 0.5534], ["O", "18b", 0.0439, 0.2003, 0.2647], ["O", "18b", 0.1453, 0.4602, 0.6179], ["O", "18b", 0.1739, 0.4665, 0.3295]], "relaxed_in": "r²SCAN", "starting_structure": "a calculated one from the Materials Project"}, "ground_state": {"method": "r²SCAN", "program": "dft", "energy_above_hull_meV_per_atom": 0, "magnetic_order": "none"}, "run_times": {"this_property": ["HSE06 single point (34 atoms, 9 k-points): 58 s on 16 vCPUs (Intel Xeon).", "HSE06 DFPT permittivity and Born charges with their ground state (34 atoms, 9 k-points, further k-points of its own for the field's response): 2.2 min on 32 vCPUs (Intel Xeon).", "Together these used 86 vCPU-minutes."]}}